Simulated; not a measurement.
{"formula": "Ba2LaFe3O9", "space_group": "P-3m1", "property": "infrared spectrum", "method": {"name": "PBEsol+U (U = 3.5 eV on Fe), from the harmonic vibrations at Γ and the Born charges", "program": "dft", "known_error": "In our tests of r²SCAN on 200 measured infrared and Raman lines of 41 crystals, half of the frequencies were within 1.6% and nine in ten within 7%, soft ones worst, but no intensity was compared with a measurement; none of those tests was on a magnet or was in PBEsol+U."}, "notes": ["By symmetry, the optical modes are 4A1g + 5Eg, seen in Raman spectra alone; 7A2u + 9Eu, seen in infrared spectra alone; and 2A1u + A2g, seen in neither.", "Only a few kinds of bond are examined in naming a mode's motion, so it may also stretch others.", "The magnetic order has less symmetry than the atoms, and the modes are averaged over its domains, so any splitting that it causes is left out.", "The lines are at their harmonic, transverse frequencies, and a negative one is imaginary. Stability away from Γ wasn't calculated. Intensities are areas, averaged over directions and for a mole of the formula as it's written. A relative one has the largest as 100, and is null where symmetry forbids the line. Brackets give the direction of the field that is absorbed. Only the main shares of the kinetic energy are given.", "The remaining notes are on the crystal's structure and ground state.", "In our tests on oxides, the gap in r²SCAN with a U missed measured ones by 0.5 eV on average, and was about as often too wide as too narrow.", "r²SCAN+U can choose the wrong magnetic order, or give one to a crystal that really has none."], "caution": "Some of these results are doubtful; see the notes after them.", "structure": {"cell": {"a": 5.577, "c": 6.817}, "sites": [["Ba", "2d", "1/3", "2/3", 0.3364], ["La", "1a", 0, 0, 0], ["Fe", "1b", 0, 0, 0.5], ["Fe", "2d", "1/3", "2/3", 0.8317], ["O", "3e", 0.5, 0, 0], ["O", "6i", 0.1639, 0.8361, 0.681]], "relaxed_in": "r²SCAN+U (U = 2.5 eV on Fe)", "starting_structure": "a calculated one from the Materials Project"}, "values": {"infrared_active_lines": 16, "strongest_line_cm-1": null}, "ground_state": {"method": "r²SCAN+U", "program": "dft", "energy_above_hull_meV_per_atom": 19, "magnetic_order": "antiferromagnetic"}, "notes_on_the_results": {"notes": ["In r²SCAN+U the gap is under 0.3 eV, so the crystal was relaxed again in PBEsol+U, with a U of 3.5 eV on Fe. These results are for that crystal, and the structure that is given is the one from which it began. The new cell is 2.1% smaller, and its gap on the k-mesh is 0.15 eV. In PBEsol+U the least direct gap is only 0.20 eV, under our limit of 0.3 eV, below which the response to a field may not be converged. The response to a field didn't converge with the k-points. The DFT code puts the error of ε∞ at 5.3. So the spectrum's numbers are only as calculated, and none but the number of lines counts as a value.", "The Born charges, as means over directions and each element's atoms, are 2.79 for Ba, 4.38 for La, 5.04 for Fe and −2.79 for O. A line's dipole needn't follow from the mean Born charges, since their principal values run from 4.05 to 6.41 for Fe and from −5.28 to −1.32 for O.", "The lowest frequency is too near zero to tell whether the crystal would distort, since for such a vibration a real one under 32 cm⁻¹ can't be told from an imaginary one.", "The highest longitudinal wave lies at 596 cm⁻¹.", "The remaining notes are on the crystal's structure and ground state.", "In its magnetic order, a distortion shifts atoms by up to 0.05 Å, which is averaged out in the structure that is given."]}, "run_times": {"this_property": ["PBEsol+U single point, 6 runs (30 atoms, 36 k-points, spin-polarised): 24 to 87 s each on 4 vCPUs (AMD EPYC), summing to 5.7 min.", "PBEsol+U single point, 2 runs (30 atoms, spin-polarised): 22 s (144 k-points) and 43 s (192 k-points) on 16 vCPUs (AMD EPYC).", "PBEsol+U search for the lowest filling of the orbitals (30 atoms, 9 k-points, spin-polarised, light settings): 23 s on 4 vCPUs (AMD EPYC).", "PBEsol+U relaxation (30 atoms, 81 k-points, spin-polarised, 8 steps): 59 s on 16 vCPUs (AMD EPYC).", "PBEsol+U single point with band energies, 2 runs (30 atoms, 144 k-points, spin-polarised): 26 s (bands at 23 k-points) and 38 s (bands at 57 k-points) on 16 vCPUs (AMD EPYC).", "PBEsol+U DFPT Γ-point phonons, permittivity and Born charges with their ground state (30 atoms, 144 k-points, 432-point k-mesh for the field's response in a reduced basis, spin-polarised): 2.9 h on 32 vCPUs (AMD EPYC).", "PBEsol+U DFPT permittivity and Born charges with their ground state (30 atoms, 605 k-points, 864-point k-mesh for the field's response in a reduced basis, spin-polarised): 47 min on 32 vCPUs (Intel Xeon).", "Together these used 121 vCPU-hours."]}}